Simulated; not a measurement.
{"formula": "Na6Mg(SO4)4", "space_group": "P2_1/c", "property": "relaxed structure and formation energy", "method": {"name": "r²SCAN", "program": "dft", "known_error": "On oxides and halides in our tests, it missed measured formation enthalpies by 0.07 eV per atom and volumes by 1% on average. Its competing phases and elements may have used any of our builds. Put on one zero, their energies agreed within 0.13 meV per atom in nine of ten, but about one magnetic run in fifty ended in another state."}, "notes": ["A learned potential took the relaxation's first steps, and DFT finished it. No distortion of lower symmetry was looked for, except any that an order of spins or orbitals brings, so the crystal may be unstable against one.", "The hull is built from a list of measured and predicted phases of these elements, in the same method. Most of those were relaxed by a learned potential and then loosely by DFT, which in a few left the potential's cell as it was.", "A label such as Na1 counts that element's sites, in the structure's order.", "The formation energy is relative to bcc Na, hcp Mg, orthorhombic S₈ and O₂ molecules.", "Our list of phases has no other structure of this formula, so none was compared.", "The gap in r²SCAN is typically 20 to 30% too narrow, by our tests."], "structure": {"cell": {"a": 9.725, "b": 9.165, "c": 8.131, "beta": 113.27}, "sites": [["Na", "4e", 0.1128, 0.1354, 0.683], ["Na", "4e", 0.3129, 0.5149, 0.9652], ["Na", "4e", 0.4455, 0.6517, 0.5911], ["Mg", "2a", 0, 0, 0], ["S", "4e", 0.1411, 0.6945, 0.2225], ["S", "4e", 0.339, 0.1481, 0.1532], ["O", "4e", 0.0295, 0.685, 0.6554], ["O", "4e", 0.0988, 0.603, 0.3449], ["O", "4e", 0.135, 0.6035, 0.0697], ["O", "4e", 0.1985, 0.0953, 0.1682], ["O", "4e", 0.2918, 0.7429, 0.8159], ["O", "4e", 0.3328, 0.1911, 0.6396], ["O", "4e", 0.355, 0.0839, 0.9964], ["O", "4e", 0.4648, 0.1033, 0.3202]], "relaxed_in": "r²SCAN", "before_relaxation": {"source": "a measured one from the Crystallography Open Database", "space_group": "P2_1/c", "cell": {"a": 9.797, "b": 9.217, "c": 8.199, "beta": 113.5}, "sites": [["Na", "4e", 0.1109, 0.1382, 0.6836], ["Na", "4e", 0.3108, 0.5155, 0.9676], ["Na", "4e", 0.4453, 0.6516, 0.591], ["Mg", "2a", 0, 0, 0], ["S", "4e", 0.14, 0.6947, 0.2246], ["S", "4e", 0.3385, 0.1471, 0.1529], ["O", "4e", 0.0309, 0.6845, 0.6546], ["O", "4e", 0.0956, 0.6062, 0.3433], ["O", "4e", 0.1366, 0.6028, 0.0762], ["O", "4e", 0.1989, 0.0937, 0.1662], ["O", "4e", 0.2887, 0.7461, 0.8201], ["O", "4e", 0.3308, 0.1926, 0.6399], ["O", "4e", 0.3521, 0.085, 0.9974], ["O", "4e", 0.4624, 0.1029, 0.317]]}}, "values": {"formation_energy_eV_per_atom": -2.015, "energy_above_hull_meV_per_atom": 0, "cohesive_energy_eV_per_atom": 4.44, "band_gap_eV": 6.26, "gap_is_direct": false, "least_direct_gap_eV": 6.28, "density_g_per_cm3": 2.73, "volume_Å3_per_atom": 12.33, "magnetic_order": "none", "dimensions_of_bonding": 3, "is_polar": false, "nearest_neighbours_Å": {"S–O": 1.47, "Mg–O": 2.07, "Na–O": 2.3}, "neighbours": {"Na1": "9 O at 2.30 to 3.11 Å [2 more O at 3.71 to 3.82 Å]", "Na2": "6 O at 2.32 to 2.47 Å", "Na3": "7 O (5 at 2.34 to 2.42 and 2 at 2.90 to 2.95 Å) [1 more O at 3.20 Å]", "Mg": "6 O (4 at 2.07 and 2 at 2.09 Å) [MgO₆ octahedron, angles 86 to 94°]", "S1 and S2": "4 O at 1.47 to 1.50 Å", "O1": "1 S at 1.49 Å, 1 Mg at 2.07 Å and 2 Na at 2.30 and 3.03 Å", "O2": "1 S at 1.48 Å, 1 Mg at 2.09 Å and 1 Na at 2.58 Å", "O3 and O6": "1 S at 1.48 Å and 3 Na at 2.32 to 2.49 Å", "O4": "1 S at 1.50 Å, 1 Mg at 2.07 Å and 2 Na at 2.44 and 2.62 Å", "O5 and O7": "1 S at 1.47 Å and 3 Na (2 at 2.34 to 2.40 and 1 at 2.74 to 2.90 Å)", "O8": "1 S at 1.48 Å and 4 Na (3 at 2.32 to 2.47 and 1 at 2.95 Å)"}, "shortest_distances_of_other_pairs_Å": {"Na–S": 2.94, "Na–Na": 3.32, "Na–Mg": 3.41}, "lowest_mixture_of_other_formulas": [{"formula": "Na2SO4", "space_group": "Fddd", "share_of_atoms": 0.648, "formation_energy_eV_per_atom": -1.969, "structure_is_from": "the Materials Project"}, {"formula": "Na2Mg2(SO4)3", "space_group": "C2/c", "share_of_atoms": 0.352, "formation_energy_eV_per_atom": -2.072, "structure_is_from": "the Materials Project"}], "energy_above_that_mixture_meV_per_atom": -10}, "measured": ["Measured at an unlisted temperature: a = 9.797 Å, b = 9.217 Å, c = 8.199 Å and β = 113.50° (Fischer and Hellner, Acta Crystallographica, 1964; COD 9007484). The relaxed volume is 1.9% smaller. In the measured cell, the relaxed fractional coordinates put every atom within 0.07 Å of its measured place.", "Measured: density 2.69 g/cm³ (vanthoffite).", "Measured: volume 12.57 Å³/atom (diffraction)."], "notes_on_the_results": {"notes": ["Through its 9 O, Na1 shares a face with 1 Mg, edges with 3 Na, 1 Mg and 4 S, and corners with 7 Na and 1 S. Through its 6 O, Na2 shares edges with 5 Na and 1 S, and corners with 3 Na (Na–O–Na 111 to 119°), 1 Mg and 4 S. Through its 7 O, Na3 shares edges with 5 Na and 2 S, and corners with 6 Na and 3 S. Through its 6 O, Mg shares faces with 2 Na, edges with 2 Na, and corners with 2 Na and 6 S. Through its 4 O, S1 shares edges with 3 Na, and corners with 4 Na and 2 Mg. Through its 4 O, S2 shares edges with 4 Na, and corners with 4 Na and 1 Mg.", "The relaxed crystal is itself among the listed phases, one from the Materials Project, and the Materials Project or the COD lists a sample in its space group.", "No moments survive from a start with parallel spins.", "The band gap is indirect, from the zone-boundary point k = (0.5, 0, 0) to Γ. The least direct gap lies at Γ. Here k is in the reciprocal axes of the conventional cell."]}, "run_times": {"relaxation_and_ground_state": ["The learned potential PET-MAD, first guess at the structure, which DFT may not use (54 atoms): 19 s on 4 vCPUs (AMD EPYC).", "r²SCAN single point, 2 runs (54 atoms): 18 s (16 k-points, spin-polarised) and 21 s (60 k-points) on 16 vCPUs (AMD EPYC).", "r²SCAN relaxation (54 atoms, 16 k-points, 5 steps): 18 s on 16 vCPUs (AMD EPYC).", "r²SCAN single point with band energies, 2 runs (54 atoms, 16 k-points): 18 s (bands at 19 k-points) and 40 s (bands at 68 k-points) on 16 vCPUs (AMD EPYC).", "Together these used 32 vCPU-minutes."]}}